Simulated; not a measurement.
{"fragment": "CH3CH(CH3)N", "formula": "C3H7N", "face": "NiSi₂(111)", "about": "Part of a network of reactions for the thermal atomic layer deposition of NiSi2 on itself. The slab was cut from the crystal at rev-vdW-DF2's lattice (a = 5.437 Å), and is 10.9 Å thick, with its lowest 50% of atoms held and Si outermost. In rev-vdW-DF2 it had the lowest surface energy of 18 endings of 9 low-index faces that aren't polar, each in its smallest cell, at chemical potentials midway between those of the film's equilibria with its two neighbouring solids. In rev-vdW-DF2's tests of this slab with Cl, CO and an adatom, a finer k-mesh than the energies' moved an energy of adsorption by up to 0.02 eV (2.5%), a wider cell (where the site was the same) by 0.009 eV (1.1%), and more held layers by 0.01 eV (1.2%), where the percentages are of those energies' mean size.", "method": "Plane-wave PAW DFT. rev-vdW-DF2 made the structures and vibrations, from starts that learned potentials proposed, and r²SCAN+rVV10, optB88-vdW and RPBE are single points on those structures. optB88-vdW is close kin to rev-vdW-DF2, so their agreement shows little, and RPBE has no dispersion, so it binds large fragments too weakly. A star marks what is adsorbed. Each fragment is alone in its cell on a clean face, where a film that grows is crowded and rough. Energies are electronic, with no zero-point energy unless they say so. The slab is Ni36Si72, with its lowest 54 atoms held, in a cell of 1.15 nm² by 27.5 Å, with a dipole correction. Its k-mesh is 2×2 shifted for structures and 3×3 shifted for energies, which are extrapolated from a Gaussian smearing of 0.2 eV. Each energy had a search for lower electronic states. rev-vdW-DF2's also tested for a magnet, and the other methods have spin only where it found one. Free molecules and solids were relaxed in rev-vdW-DF2 too, in cells and meshes of their own, and each method has one cutoff for them and the slab. Atoms count as bonded within 1.22 times the sum of their covalent radii plus 0.1 Å, and hollows of different stacking aren't told apart. Wavenumbers are with the slab held still, so by the reduced mass the stretch of a bond to one of its atoms is too low, by up to about half where that atom is much the lighter.", "search": "The learned potential PET-MAD relaxed 112 starts, which were made by docking it at random sites. It then tried 64 changes to the lowest. Another learned potential relaxed 144 more starts. DFT relaxed 5 of the proposed structures.", "known_errors": ["Against 9 binding energies of H, O and small molecules on Ru, Rh and Ir, derived from measurements, the mean absolute error was 0.33 eV (29% of the mean size) in rev-vdW-DF2, 0.49 (43%) in r²SCAN+rVV10, 0.33 (29%) in optB88-vdW and 0.29 (25%) in RPBE. In rev-vdW-DF2, all of them were too strong. RPBE's error is mostly that of NH₃ and two alkanes, which it binds too weakly or not at all. In rev-vdW-DF2, 7 differences between them of over 0.2 eV (0.61 on average) were 25% off, and 100% had the right sign. So rev-vdW-DF2 missed our pass mark (0.2 eV and 25%, with differences under 50% off and 85% right in sign). Trends between faces are barely tested. No measured case had a halogen, a precursor or a large ligand, or was on Mo or a compound.", "A random 75 early fragments were searched again, about three times as hard and from another seed. In rev-vdW-DF2 that found a state over 0.1 eV lower (3% of a mean formation energy) in 6 of them, by at most 0.8 eV. The larger ones among them had had about 50 to 65 starts on PET-MAD, where later ones have 112."], "first_starts_that_became_something_else_on_PET-MAD": {"CH3CHNCH3*": 4, "CH3CHN* + CH3*": 4, "CH3C(CH3)N* + H*": 3}, "formation_energy_eV": {"reaction": "3 CH4(g) + NH3(g) → CH3CH(CH3)N* + 4 H2(g)", "rev-vdW-DF2": 2.25, "r²SCAN+rVV10": 2.71, "optB88-vdW": 2.1, "RPBE": 3.59, "range": "1.49 eV, 56% of their mean size (0.61 eV without RPBE)", "signs": "agree"}, "in_rev-vdW-DF2": {"bonded": "N to 1 Ni and 2 Si", "bonds_to_the_slab_Å": {"N11–Si(s)": [1.88, 1.88], "N11–Ni(s)": [2.12]}, "own_bonds_Å": {"C1–C5": 1.53, "C5–C7": 1.52, "C5–N11": 1.5}, "bader_charge_e": -1.25, "bader_charges_e": {"C1": 0.03, "C5": 0.32, "C7": 0.01, "N11": -1.61}, "work_function_eV": {"clean": 4.74, "with_it": 4.27}, "d_band_centre_of_the_bonded_atoms_when_clean_eV": -2.67, "largest_move_of_a_slab_atom_Å": 0.38, "wavenumbers_cm-1": "70 82 107 208 231 243 264 334 408 518 563 822 895 920 936 1090 1110 1143 1288 1309 1346 1366 1418 1428 1439 1445 2881 2924 2934 2987 3000 3002 3011", "poses_and_their_eV_above_it_on_the_structures_mesh": [["N to 1 Ni and 2 Si", 0.0], ["N to 1 Ni and 2 Si", 0.08], ["N to 1 Ni and 1 Si", 0.13], ["N to 1 Ni and 1 Si", 0.19]], "structure_Å": "C1 0.00 0.00 3.39; H2 1.08 -0.19 3.44; H3 -0.43 -0.15 4.39; H4 -0.15 1.05 3.10; C5 -0.66 -0.95 2.39; H6 -1.74 -0.70 2.33; C7 -0.52 -2.40 2.82; H8 0.54 -2.68 2.94; H9 -0.98 -3.09 2.10; H10 -1.02 -2.55 3.79; N11 -0.06 -0.69 1.04; Ni(s) -0.85 -1.18 -0.86; Si(s) 1.09 -1.91 0.19; Si(s) -0.54 0.90 0.16"}, "run_times": ["a search for a fragment's poses with the learned potential PET-MAD (119 atoms): 813 s on 16 vCPUs (AMD EPYC).", "relaxations with a learned potential, and not DFT (119 atoms): 24 s on one shared H100.", "rev-vdW-DF2 relaxation of a slab, 6 runs (108 to 119 atoms): 33 to 916 s each on 16 vCPUs (AMD EPYC, Intel Xeon).", "rev-vdW-DF2 single point on a slab, with a search for lower electronic states, 3 runs (108 to 119 atoms): 26 to 495 s each on 16 vCPUs (AMD EPYC, Intel Xeon).", "r²SCAN+rVV10 single point on a slab, with a search for lower electronic states, 2 runs (108 to 119 atoms): 128 to 307 s each on 16 vCPUs (AMD EPYC, Intel Xeon).", "optB88-vdW single point on a slab, with a search for lower electronic states, 2 runs (108 to 119 atoms): 47 to 60 s each on 16 vCPUs (AMD EPYC).", "RPBE single point on a slab, with a search for lower electronic states, 2 runs (108 to 119 atoms): 45 to 72 s each on 16 vCPUs (AMD EPYC, Intel Xeon).", "rev-vdW-DF2 force constants of an adsorbate by finite differences in the DFT code, 2 runs (119 atoms): 472 to 688 s each on 16 vCPUs (AMD EPYC)."]}